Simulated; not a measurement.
{"formula": "InTe", "space_group": "Pm-3m", "property": "electron–phonon coupling and superconductivity", "method": {"name": "An attempt at harmonic phonons and their coupling to the electrons by linear response in PBEsol, with spin–orbit coupling", "program": "dft", "known_error": "In our tests on 11 heavy superconductors it gave 0.4 to 3.4 times the measured transition temperatures, and typically 0.8 times."}, "notes": ["The second relaxation and the linear response have no dispersion forces.", "The second relaxation has no spin–orbit coupling.", "It's in PBEsol since we don't run r²SCAN's linear response with spin–orbit coupling."], "caution": "The crystal's structure or ground state is in some doubt; see the notes after the results.", "structure": {"cell": {"a": 3.829}, "sites": [["In", "1a", 0, 0, 0], ["Te", "1b", 0.5, 0.5, 0.5]], "relaxed_in": "r²SCAN+rVV10", "starting_structure": "a calculated one from the Materials Project"}, "values": {"electron_phonon_coupling_lambda": null, "superconducting_temperature_K": null}, "ground_state": {"method": "r²SCAN+rVV10", "program": "dft", "energy_above_hull_meV_per_atom": 322, "magnetic_order": "none"}, "notes_on_the_results": {"notes": ["No value is given. In PBEsol it has an imaginary harmonic phonon, of 8.0i meV at q = (0.33, 0.33, 0) in the reciprocal axes of the cell that is given. The crystal may distort, or be held by its atoms' own motion, or the functional may be wrong. In that phonon, Te has 99% of the atoms' mean square displacement. Of the mean square motion between Te and its nearest neighbours (In), 33% is along the bonds and the rest across them. For the linear response, the crystal was first relaxed again in PBEsol, where its volume is 3.0% smaller.", "The remaining notes are on the crystal's structure and ground state.", "The crystal lies 322 meV per atom above another structure of this formula, one built by analogy with a form of InSe, in space group R3m."]}, "run_times": {"this_property": ["PBEsol single point (2 atoms, 256 k-points): 4 s on 4 vCPUs (AMD EPYC).", "PBEsol relaxation, 2 runs (2 atoms): 9 s (1,458 k-points, 6 steps) and 10 s (4,000 k-points, 4 steps) on 4 vCPUs (AMD EPYC).", "PBEsol+SOC DFPT electron–phonon coupling with its ground state, Boltzmann resistivity and Eliashberg equations, stopped early after an imaginary phonon (2 atoms, 1,458 k-points, 54-point q-mesh): 74 s on 60 vCPUs (Intel Xeon).", "Together these used 76 vCPU-minutes."]}}